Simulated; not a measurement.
{"material": "amorphous Tb₁O₁.₂₉N₀.₁₄ on Si₃Ge", "family": "amorphous insulators on silicon, germanium and other cubic channels", "design": {"channel": "Si3Ge", "host": "Tb", "guest": null, "share": 0.5, "nitrogen": 0.1}, "what": "one periodic stack of amorphous Tb₁O₁.₂₉N₀.₁₄ and Si₃Ge(001), with two interfaces", "formula": "Tb46Ge24N8O73Si64", "method": "A stack is periodic, with two abrupt interfaces on Si₃Ge(001), and has no native oxide, interlayer, hydrogen or fixed charge. The insulator has just enough extra anions to take the electrons of the faces' cut bonds. The channel is an unstrained, ordered cell of eight atoms, and not a random alloy. The insulator was melted and quenched between the faces by the learned potential PET-MAD, with every mass set to 25 u, under restraints that keep the channel whole, its back bonds free of anions, the anions apart and the film unpolarised. Then r²SCAN relaxed it for up to about eight steps at one k-point, with the channel's inner planes held, and lined up the two sides by the potentials at their atoms. The insulator's edges are medians over 6 cells of the glass alone, which PET-MAD quenched and r²SCAN relaxed. They are from PBE0 with 1/ε∞ of exact exchange, in one snapshot of PET-MAD's zero-point and 300 K vibrations. The channel's edges are HSE06's at r²SCAN's lattice, with the valence edge raised as spin–orbit coupling raises r²SCAN's. The code is our DFT code, but for the channel's lattice and spin–orbit shift and the glass's ε∞, which are VASP's.", "check_against_measurements": {"summary": "This method failed its check, against internal photoemission from one group on 12 channels and photoemission from seven groups on silicon. Between channels, a change in the insulator's conduction edge over the channel's valence edge was 0.68 eV off (root mean square), where 0.5 was allowed and predicting no change gives 0.70. A change of insulator was 0.69 eV off for electrons, against 0.64, and 0.87 for holes, against 0.92. Without silica, both were about twice as far off as predicting no change. Against internal photoemission, the conduction edges of insulators other than silica lay 0.5 eV too low on silicon, on average, and 0.5 eV too high on germanium. Barriers for holes were 0.7 eV too high on average, and Al₂O₃'s and HfO₂'s on silicon 0.9 to 2.3 eV too high. Nine of the alloy channels weren't compared, SiGe among them. The channel's gap, which the barrier for electrons subtracts, is unchecked, as are the density, the permittivity and the bonds.", "properties": {}}, "known_limit": "Where our DFT code holds a lanthanide's 4f shell in the core, it uses pslibrary's PAW files with an added f projector. That projector was set by agreement with VASP, so a repeat in VASP isn't wholly independent.", "caveats": ["The potential feels no long-range field, and it sets where the ions near the interface end up, and so the interface's dipole. Melting eight pairs again in r²SCAN moved their mean barriers by up to 0.7 eV, and the standard errors leave that out.", "A stack has a gap if r²SCAN gives it over 0.3 eV at its one k-point. The others are averaged in, and the mean is unsound if they are the majority.", "The learned potential treated Tb as Y. DFT has Tb with its 4f shell in the core, so the edges leave out any 4f levels.", "By our own rule, a cell is partly crystallised if its cations' strongest Bragg peak is over half a perfect crystal's. Glassy ones have 0.15 to 0.4 of it, and some lie between.", "The hybrid's gaps of these glasses can miss those of real films by about 2 eV either way. Silica's is 9.9 eV against a measured 8.9 (Afanas'ev and Stesmans, 2000)."], "this_stack": {"electron_barrier_ev": 1.738, "hole_barrier_ev": 1.473, "r2scan_gap_at_one_k_point_ev": 0.712}, "mean_of_all_stacks": {"electron_barrier_ev": 1.836, "hole_barrier_ev": 1.381, "percent_with_a_gap": 80.0}, "partly_crystallised": false, "strongest_bragg_peak_of_the_cations": 0.407, "mean_atom_of_the_channel_faces": {"bonds_to_insulator_anions": 1.938, "bonds_to_insulator_cations": 0.0, "bonds_along_the_face": 0.0, "share_with_under_four_bonds": 0.062}, "largest_force_left_ev_angstrom": 0.143, "quench_ps": 13.8, "structure_from_learned_potential": {"lattice_angstrom": [[10.99, 0.0, 0.0], [0.0, 10.99, 0.0], [0.0, 0.0, 31.239]], "sites_fractional": [["Si", 0.0016, 0.0489, 0.4506], ["Si", 0.2288, 0.2338, 0.4449], ["Si", 0.9772, 0.4797, 0.4402], ["Si", 0.2796, 0.7765, 0.4449], ["Si", 0.4789, 0.9877, 0.4406], ["Si", 0.7621, 0.2814, 0.4389], ["Si", 0.5118, 0.5316, 0.4418], ["Si", 0.7332, 0.7314, 0.4381], ["Ge", 0.1222, 0.371, 0.3981], ["Si", 0.3681, 0.1275, 0.3987], ["Ge", 0.1133, 0.8817, 0.4075], ["Si", 0.3755, 0.6382, 0.3966], ["Ge", 0.6143, 0.3821, 0.397], ["Si", 0.8749, 0.1378, 0.3979], ["Ge", 0.6212, 0.8768, 0.3971], ["Si", 0.8763, 0.6249, 0.3964], ["Si", 0.9997, 0.251, 0.3513], ["Ge", 0.2432, 0.9972, 0.3547], ["Si", 0.0027, 0.7544, 0.3551], ["Ge", 0.2512, 0.5026, 0.3537], ["Si", 0.4951, 0.2482, 0.3532], ["Ge", 0.7528, 0.004, 0.3535], ["Si", 0.5014, 0.7514, 0.3509], ["Ge", 0.7493, 0.5016, 0.3513], ["Si", 0.1236, 0.1264, 0.3078], ["Si", 0.3764, 0.3736, 0.3078], ["Si", 0.1236, 0.6264, 0.3078], ["Si", 0.3764, 0.8736, 0.3078], ["Si", 0.6236, 0.1264, 0.3078], ["Si", 0.8764, 0.3736, 0.3078], ["Si", 0.6236, 0.6264, 0.3078], ["Si", 0.8764, 0.8736, 0.3078], ["Si", 0.9986, 0.0014, 0.2648], ["Si", 0.2514, 0.2486, 0.2648], ["Si", 0.9986, 0.5014, 0.2648], ["Si", 0.2514, 0.7486, 0.2648], ["Si", 0.4986, 0.0014, 0.2648], ["Si", 0.7514, 0.2486, 0.2648], ["Si", 0.4986, 0.5014, 0.2648], ["Si", 0.7514, 0.7486, 0.2648], ["Ge", 0.1236, 0.3736, 0.2209], ["Si", 0.3764, 0.1264, 0.2209], ["Ge", 0.1236, 0.8736, 0.2209], ["Si", 0.3764, 0.6264, 0.2209], ["Ge", 0.6236, 0.3736, 0.2209], ["Si", 0.8764, 0.1264, 0.2209], ["Ge", 0.6236, 0.8736, 0.2209], ["Si", 0.8764, 0.6264, 0.2209], ["Si", 0.9986, 0.2486, 0.1759], ["Ge", 0.2514, 0.0014, 0.1759], ["Si", 0.9986, 0.7486, 0.1759], ["Ge", 0.2514, 0.5014, 0.1759], ["Si", 0.4986, 0.2486, 0.1759], ["Ge", 0.7514, 0.0014, 0.1759], ["Si", 0.4986, 0.7486, 0.1759], ["Ge", 0.7514, 0.5014, 0.1759], ["Si", 0.1236, 0.1264, 0.1319], ["Si", 0.3764, 0.3736, 0.1319], ["Si", 0.1236, 0.6264, 0.1319], ["Si", 0.3764, 0.8736, 0.1319], ["Si", 0.6236, 0.1264, 0.1319], ["Si", 0.8764, 0.3736, 0.1319], ["Si", 0.6236, 0.6264, 0.1319], ["Si", 0.8764, 0.8736, 0.1319], ["Si", 0.0019, 0.999, 0.0883], ["Si", 0.2556, 0.2461, 0.0865], ["Si", 0.9971, 0.5047, 0.0873], ["Si", 0.2561, 0.7461, 0.0879], ["Si", 0.5022, 0.9975, 0.0894], ["Si", 0.7482, 0.25, 0.0899], ["Si", 0.4972, 0.4995, 0.0868], ["Si", 0.7543, 0.7466, 0.0869], ["Ge", 0.1295, 0.3812, 0.0446], ["Si", 0.3843, 0.1152, 0.0433], ["Ge", 0.1305, 0.8713, 0.0441], ["Si", 0.3852, 0.6315, 0.0411], ["Ge", 0.6128, 0.359, 0.0439], ["Si", 0.874, 0.1269, 0.048], ["Ge", 0.635, 0.8807, 0.0447], ["Si", 0.8741, 0.6255, 0.0387], ["Si", 0.977, 0.2732, 0.0063], ["Ge", 0.2834, 0.9704, 0.9933], ["Si", 0.0272, 0.7322, 0.998], ["Ge", 0.2457, 0.5164, 0.9926], ["Si", 0.5262, 0.2053, 0.9938], ["Ge", 0.7548, 0.0088, 0.9955], ["Si", 0.5051, 0.7729, 0.9971], ["Ge", 0.7538, 0.4655, 0.9978], ["O", 0.2525, 0.7, 0.4873], ["O", 0.1753, 0.6861, 0.6524], ["N", 0.2333, 0.0346, 0.9414], ["O", 0.704, 0.5451, 0.8412], ["O", 0.8345, 0.7345, 0.7319], ["Tb", 0.1388, 0.8202, 0.5992], ["Tb", 0.8174, 0.6748, 0.7985], ["Tb", 0.7792, 0.3682, 0.8244], ["O", 0.1424, 0.0406, 0.5984], ["O", 0.6086, 0.342, 0.5615], ["O", 0.0563, 0.2028, 0.9693], ["O", 0.2643, 0.9015, 0.7994], ["Tb", 0.4835, 0.4043, 0.9045], ["Tb", 0.4692, 0.8557, 0.8149], ["O", 0.1505, 0.2818, 0.8809], ["Tb", 0.2981, 0.2857, 0.6964], ["O", 0.6244, 0.7421, 0.7915], ["Tb", 0.9927, 0.1766, 0.8517], ["N", 0.285, 0.471, 0.9383], ["O", 0.5451, 0.0012, 0.6394], ["O", 0.7175, 0.421, 0.6456], ["O", 0.8983, 0.3382, 0.8797], ["O", 0.4688, 0.4972, 0.4907], ["Tb", 0.7658, 0.266, 0.9264], ["O", 0.4098, 0.2104, 0.7539], ["O", 0.5991, 0.825, 0.5517], ["O", 0.7557, 0.0437, 0.5771], ["O", 0.9977, 0.7614, 0.8153], ["O", 0.1769, 0.6807, 0.8794], ["O", 0.9335, 0.2653, 0.7935], ["Tb", 0.5089, 0.8009, 0.6194], ["Tb", 0.5287, 0.0945, 0.7062], ["Tb", 0.9914, 0.7618, 0.8874], ["Tb", 0.5174, 0.1983, 0.8175], ["O", 0.8866, 0.3051, 0.7111], ["Tb", 0.6402, 0.7989, 0.7227], ["O", 0.9184, 0.0374, 0.4934], ["O", 0.4682, 0.1423, 0.5629], ["Tb", 0.8344, 0.1315, 0.7448], ["O", 0.4436, 0.2401, 0.6463], ["O", 0.6724, 0.4577, 0.9447], ["Tb", 0.9638, 0.0764, 0.5659], ["O", 0.1149, 0.627, 0.5636], ["Tb", 0.4738, 0.0367, 0.9179], ["Tb", 0.7671, 0.5957, 0.6227], ["O", 0.7194, 0.98, 0.7119], ["Tb", 0.3475, 0.0628, 0.6107], ["O", 0.4896, 0.9367, 0.7508], ["Tb", 0.7058, 0.6314, 0.9053], ["O", 0.9722, 0.8607, 0.5585], ["N", 0.4444, 0.2442, 0.9506], ["Tb", 0.2394, 0.0046, 0.8624], ["Tb", 0.3605, 0.583, 0.7173], ["O", 0.9099, 0.5931, 0.9048], ["Tb", 0.0055, 0.7191, 0.6927], ["N", 0.8701, 0.357, 0.9824], ["Tb", 0.013, 0.0165, 0.9457], ["Tb", 0.7955, 0.9504, 0.6469], ["O", 0.8775, 0.0291, 0.8075], ["Tb", 0.6922, 0.3849, 0.7167], ["O", 0.3748, 0.1492, 0.8692], ["O", 0.296, 0.3035, 0.4842], ["O", 0.9864, 0.8186, 0.9581], ["O", 0.0388, 0.531, 0.4837], ["Tb", 0.7037, 0.9568, 0.5182], ["O", 0.9591, 0.5392, 0.6503], ["O", 0.2866, 0.0509, 0.6847], ["Tb", 0.009, 0.4075, 0.7556], ["Tb", 0.6236, 0.1802, 0.6112], ["O", 0.1182, 0.2863, 0.6606], ["Tb", 0.1776, 0.6638, 0.8079], ["O", 0.5493, 0.0499, 0.4808], ["O", 0.6981, 0.2502, 0.4847], ["O", 0.1498, 0.1235, 0.8121], ["O", 0.6768, 0.2493, 0.7758], ["O", 0.4427, 0.7544, 0.6914], ["Tb", 0.2359, 0.5183, 0.5135], ["O", 0.4258, 0.3846, 0.8334], ["O", 0.9911, 0.8764, 0.6521], ["Tb", 0.31, 0.8822, 0.7255], ["O", 0.8665, 0.3839, 0.4576], ["Tb", 0.5218, 0.5551, 0.8086], ["O", 0.7017, 0.7707, 0.6506], ["O", 0.8601, 0.0979, 0.9051], ["O", 0.1209, 0.138, 0.4616], ["O", 0.3339, 0.4675, 0.662], ["O", 0.7812, 0.7819, 0.4845], ["Tb", 0.9523, 0.6898, 0.5256], ["Tb", 0.6127, 0.6426, 0.5308], ["Tb", 0.4963, 0.2507, 0.5094], ["O", 0.5347, 0.5062, 0.7375], ["O", 0.6729, 0.2054, 0.683], ["N", 0.4002, 0.8641, 0.9722], ["O", 0.8276, 0.4908, 0.7673], ["Tb", 0.3505, 0.7026, 0.9158], ["O", 0.3723, 0.6701, 0.7862], ["Tb", 0.2422, 0.2459, 0.9401], ["O", 0.7884, 0.7899, 0.8713], ["Tb", 0.0553, 0.943, 0.7864], ["O", 0.0452, 0.9659, 0.8775], ["O", 0.3335, 0.8693, 0.6008], ["Tb", 0.065, 0.4704, 0.8894], ["Tb", 0.1596, 0.5137, 0.6231], ["O", 0.5783, 0.0131, 0.8487], ["O", 0.6271, 0.6286, 0.4538], ["O", 0.1485, 0.759, 0.7401], ["Tb", 0.768, 0.977, 0.8596], ["O", 0.3801, 0.8841, 0.4562], ["N", 0.1038, 0.4757, 0.8193], ["Tb", 0.7953, 0.3771, 0.5336], ["O", 0.9213, 0.2827, 0.5708], ["O", 0.3893, 0.8723, 0.8801], ["Tb", 0.4642, 0.4297, 0.6101], ["O", 0.3021, 0.4493, 0.5727], ["Tb", 0.0819, 0.0741, 0.6672], ["Tb", 0.9167, 0.3234, 0.6438], ["O", 0.4902, 0.6026, 0.8811], ["O", 0.908, 0.1194, 0.6383], ["O", 0.554, 0.6062, 0.5974], ["N", 0.797, 0.5778, 0.5509], ["O", 0.5757, 0.7058, 0.9582], ["O", 0.1293, 0.6366, 0.98], ["N", 0.6381, 0.1137, 0.9706], ["Tb", 0.2441, 0.3162, 0.8129], ["O", 0.2245, 0.4166, 0.7438], ["O", 0.6358, 0.2859, 0.8712], ["O", 0.0069, 0.0322, 0.7289]]}, "structure_after_r2scan": {"lattice_angstrom": [[10.99, 0.0, 0.0], [0.0, 10.99, 0.0], [0.0, 0.0, 31.239]], "sites_fractional": [["Si", 0.0061, 0.0452, 0.4483], ["Si", 0.2314, 0.2305, 0.443], ["Si", 0.9787, 0.4735, 0.4392], ["Si", 0.2768, 0.773, 0.443], ["Si", 0.4771, 0.9819, 0.4394], ["Si", 0.762, 0.2762, 0.4371], ["Si", 0.5125, 0.5312, 0.44], ["Si", 0.7347, 0.7287, 0.4374], ["Ge", 0.1236, 0.3682, 0.397], ["Si", 0.3702, 0.1245, 0.3975], ["Ge", 0.1134, 0.8796, 0.4063], ["Si", 0.3754, 0.6371, 0.3956], ["Ge", 0.6132, 0.379, 0.3968], ["Si", 0.8769, 0.1351, 0.3968], ["Ge", 0.6225, 0.8741, 0.3967], ["Si", 0.8791, 0.6231, 0.3966], ["Si", 0.9997, 0.2499, 0.3505], ["Ge", 0.2431, 0.9965, 0.3539], ["Si", 0.0021, 0.7531, 0.3543], ["Ge", 0.2513, 0.5022, 0.3529], ["Si", 0.4947, 0.2469, 0.3525], ["Ge", 0.7527, 0.0031, 0.3529], ["Si", 0.5014, 0.7504, 0.3503], ["Ge", 0.7492, 0.501, 0.3515], ["Si", 0.1236, 0.1264, 0.3078], ["Si", 0.3764, 0.3736, 0.3078], ["Si", 0.1236, 0.6264, 0.3078], ["Si", 0.3764, 0.8736, 0.3078], ["Si", 0.6236, 0.1264, 0.3078], ["Si", 0.8764, 0.3736, 0.3078], ["Si", 0.6236, 0.6264, 0.3078], ["Si", 0.8764, 0.8736, 0.3078], ["Si", 0.9986, 0.0014, 0.2648], ["Si", 0.2514, 0.2486, 0.2648], ["Si", 0.9986, 0.5014, 0.2648], ["Si", 0.2514, 0.7486, 0.2648], ["Si", 0.4986, 0.0014, 0.2648], ["Si", 0.7514, 0.2486, 0.2648], ["Si", 0.4986, 0.5014, 0.2648], ["Si", 0.7514, 0.7486, 0.2648], ["Ge", 0.1236, 0.3736, 0.2209], ["Si", 0.3764, 0.1264, 0.2209], ["Ge", 0.1236, 0.8736, 0.2209], ["Si", 0.3764, 0.6264, 0.2209], ["Ge", 0.6236, 0.3736, 0.2209], ["Si", 0.8764, 0.1264, 0.2209], ["Ge", 0.6236, 0.8736, 0.2209], ["Si", 0.8764, 0.6264, 0.2209], ["Si", 0.9986, 0.2486, 0.1759], ["Ge", 0.2514, 0.0014, 0.1759], ["Si", 0.9986, 0.7486, 0.1759], ["Ge", 0.2514, 0.5014, 0.1759], ["Si", 0.4986, 0.2486, 0.1759], ["Ge", 0.7514, 0.0014, 0.1759], ["Si", 0.4986, 0.7486, 0.1759], ["Ge", 0.7514, 0.5014, 0.1759], ["Si", 0.1236, 0.1264, 0.1319], ["Si", 0.3764, 0.3736, 0.1319], ["Si", 0.1236, 0.6264, 0.1319], ["Si", 0.3764, 0.8736, 0.1319], ["Si", 0.6236, 0.1264, 0.1319], ["Si", 0.8764, 0.3736, 0.1319], ["Si", 0.6236, 0.6264, 0.1319], ["Si", 0.8764, 0.8736, 0.1319], ["Si", 0.0052, 0.9956, 0.0891], ["Si", 0.2548, 0.2469, 0.0869], ["Si", 0.998, 0.5043, 0.0875], ["Si", 0.2557, 0.7467, 0.0879], ["Si", 0.4995, 0.0004, 0.0899], ["Si", 0.7465, 0.251, 0.0892], ["Si", 0.4965, 0.4998, 0.0869], ["Si", 0.7578, 0.7437, 0.0884], ["Ge", 0.1328, 0.3841, 0.0447], ["Si", 0.3815, 0.1179, 0.0431], ["Ge", 0.1314, 0.8728, 0.0432], ["Si", 0.3839, 0.6316, 0.041], ["Ge", 0.6116, 0.3627, 0.0428], ["Si", 0.8887, 0.1313, 0.0485], ["Ge", 0.627, 0.8675, 0.0475], ["Si", 0.8749, 0.6253, 0.0391], ["Si", 0.9844, 0.2796, 0.0053], ["Ge", 0.2864, 0.9711, 0.9937], ["Si", 0.0238, 0.7339, 0.9989], ["Ge", 0.2432, 0.5211, 0.9924], ["Si", 0.5214, 0.2105, 0.9948], ["Ge", 0.7276, 0.0306, 0.0127], ["Si", 0.5016, 0.7692, 0.997], ["Ge", 0.7571, 0.4679, 0.9982], ["O", 0.2428, 0.6961, 0.4848], ["O", 0.1866, 0.6678, 0.6506], ["N", 0.2389, 0.0351, 0.941], ["O", 0.7065, 0.5378, 0.8417], ["O", 0.8454, 0.727, 0.7322], ["Tb", 0.1477, 0.8056, 0.5985], ["Tb", 0.8256, 0.6688, 0.7992], ["Tb", 0.7839, 0.3617, 0.8247], ["O", 0.1499, 0.028, 0.5975], ["O", 0.6147, 0.3336, 0.5595], ["O", 0.0603, 0.2083, 0.9679], ["O", 0.2616, 0.8895, 0.7987], ["Tb", 0.4928, 0.4017, 0.9019], ["Tb", 0.4763, 0.8429, 0.8158], ["O", 0.1568, 0.281, 0.8801], ["Tb", 0.3058, 0.2753, 0.696], ["O", 0.633, 0.7328, 0.7914], ["Tb", 0.9977, 0.1744, 0.8538], ["N", 0.2845, 0.4731, 0.9385], ["O", 0.5544, 0.9907, 0.6386], ["O", 0.7193, 0.4057, 0.6433], ["O", 0.9018, 0.3334, 0.8813], ["O", 0.4677, 0.4982, 0.4888], ["Tb", 0.7689, 0.2636, 0.9284], ["O", 0.4179, 0.2004, 0.7527], ["O", 0.6018, 0.8152, 0.5511], ["O", 0.7631, 0.0292, 0.5771], ["O", 0.0057, 0.7614, 0.8151], ["O", 0.1793, 0.6801, 0.8805], ["O", 0.9414, 0.2613, 0.7938], ["Tb", 0.5162, 0.7904, 0.6194], ["Tb", 0.535, 0.0827, 0.7047], ["Tb", 0.9951, 0.7612, 0.8882], ["Tb", 0.5216, 0.1891, 0.8166], ["O", 0.892, 0.2999, 0.7111], ["Tb", 0.6445, 0.7861, 0.7224], ["O", 0.9266, 0.0288, 0.4917], ["O", 0.4821, 0.1302, 0.5625], ["Tb", 0.8359, 0.1271, 0.7433], ["O", 0.4564, 0.2291, 0.6462], ["O", 0.6751, 0.4575, 0.9447], ["Tb", 0.9698, 0.062, 0.5647], ["O", 0.1219, 0.614, 0.5624], ["Tb", 0.4729, 0.0338, 0.9182], ["Tb", 0.7732, 0.5837, 0.6216], ["O", 0.723, 0.9681, 0.7119], ["Tb", 0.3565, 0.0523, 0.6094], ["O", 0.4946, 0.9267, 0.7518], ["Tb", 0.7065, 0.6304, 0.9044], ["O", 0.9791, 0.8489, 0.5588], ["N", 0.4529, 0.2439, 0.9487], ["Tb", 0.2437, 0.9982, 0.8619], ["Tb", 0.3477, 0.5839, 0.7145], ["O", 0.9115, 0.591, 0.9034], ["Tb", 0.0145, 0.7015, 0.6919], ["N", 0.874, 0.3607, 0.9829], ["Tb", 0.0274, 0.0164, 0.9477], ["Tb", 0.8041, 0.9373, 0.6475], ["O", 0.8774, 0.0306, 0.8089], ["Tb", 0.6946, 0.3789, 0.7161], ["O", 0.3766, 0.1455, 0.868], ["O", 0.2988, 0.298, 0.4828], ["O", 0.9732, 0.8216, 0.9601], ["O", 0.0416, 0.5154, 0.4838], ["Tb", 0.7015, 0.9504, 0.5175], ["O", 0.9651, 0.5272, 0.6501], ["O", 0.297, 0.0422, 0.6838], ["Tb", 0.0129, 0.4048, 0.7554], ["Tb", 0.6367, 0.1725, 0.6109], ["O", 0.1249, 0.2741, 0.6582], ["Tb", 0.186, 0.6631, 0.8083], ["O", 0.5455, 0.0432, 0.4801], ["O", 0.7009, 0.2397, 0.483], ["O", 0.153, 0.1183, 0.8119], ["O", 0.6818, 0.2464, 0.7754], ["O", 0.4462, 0.7501, 0.6904], ["Tb", 0.2438, 0.5096, 0.5114], ["O", 0.4329, 0.3773, 0.8318], ["O", 0.0036, 0.8623, 0.6523], ["Tb", 0.3158, 0.8751, 0.7265], ["O", 0.8653, 0.3797, 0.4554], ["Tb", 0.5287, 0.5457, 0.8043], ["O", 0.7095, 0.7579, 0.6507], ["O", 0.8623, 0.09, 0.9115], ["O", 0.1254, 0.1336, 0.4598], ["O", 0.3379, 0.4541, 0.6613], ["O", 0.7823, 0.7765, 0.4841], ["Tb", 0.9589, 0.68, 0.5239], ["Tb", 0.6181, 0.6326, 0.53], ["Tb", 0.5, 0.2416, 0.5085], ["O", 0.5357, 0.5037, 0.7339], ["O", 0.6857, 0.1929, 0.684], ["N", 0.4021, 0.8653, 0.9728], ["O", 0.8263, 0.4843, 0.7668], ["Tb", 0.3553, 0.6974, 0.9167], ["O", 0.3819, 0.6671, 0.7863], ["Tb", 0.2478, 0.2508, 0.9399], ["O", 0.7924, 0.7882, 0.8701], ["Tb", 0.0536, 0.9463, 0.7882], ["O", 0.0476, 0.9676, 0.8785], ["O", 0.3411, 0.8586, 0.5993], ["Tb", 0.0704, 0.4703, 0.8895], ["Tb", 0.167, 0.4957, 0.6209], ["O", 0.5803, 0.0065, 0.85], ["O", 0.6294, 0.625, 0.4521], ["O", 0.1747, 0.717, 0.7359], ["Tb", 0.7708, 0.9773, 0.8621], ["O", 0.3771, 0.88, 0.4553], ["N", 0.1068, 0.4749, 0.8192], ["Tb", 0.8014, 0.3677, 0.5316], ["O", 0.9212, 0.2693, 0.5704], ["O", 0.3916, 0.868, 0.8805], ["Tb", 0.4752, 0.4198, 0.6107], ["O", 0.3146, 0.4401, 0.5712], ["Tb", 0.0911, 0.0633, 0.6661], ["Tb", 0.9226, 0.3121, 0.6433], ["O", 0.494, 0.6024, 0.8796], ["O", 0.9152, 0.1071, 0.6379], ["O", 0.5639, 0.5967, 0.5973], ["N", 0.8037, 0.5681, 0.5499], ["O", 0.5743, 0.7066, 0.9577], ["O", 0.1255, 0.6408, 0.9787], ["N", 0.6364, 0.1127, 0.9748], ["Tb", 0.2478, 0.3105, 0.812], ["O", 0.2251, 0.4007, 0.7437], ["O", 0.6418, 0.2764, 0.8713], ["O", 0.0095, 0.0224, 0.728]]}, "definitions": "The barrier for holes is the channel's valence edge less the insulator's, and that for electrons is the insulator's conduction edge less the channel's. By our own rule, the glass's valence edge passes over one filled level for every 20 anions, which in oxides usually puts it 0.2 to 0.7 eV under the highest, and with nitrogen can put it further. Its conduction edge passes over up to as many empty levels that are spread over fewer than ten atoms.", "run_times": ["r²SCAN and HSE06 on the channel's crystal in our DFT code (8 atoms): 120 s on 16 vCPUs (Intel Xeon).", "melt, quench and vibrations of the glass with PET-MAD, 6 runs (97 atoms): 5,318 to 5,458 s each on 4 vCPUs (AMD EPYC).", "r²SCAN relaxation of the glass in our DFT code, 6 runs (97 atoms): 115 to 506 s each on 16 vCPUs (AMD EPYC, Intel Xeon).", "levels of the glass in our DFT code, once with HSE06 and twice with dielectric-dependent PBE0, 6 runs (97 atoms): 297 to 489 s each on 16 vCPUs (AMD EPYC, Intel Xeon).", "melt and quench of the insulator on the channel with PET-MAD, 10 runs (215 atoms): 557 to 1,071 s each on 16 vCPUs (AMD EPYC, Intel Xeon).", "r²SCAN relaxation of the stack in our DFT code, 10 runs (215 atoms): 243 to 434 s each on 16 vCPUs (AMD EPYC, Intel Xeon)."]}